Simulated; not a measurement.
{"formula": "BaHgS2", "space_group": "Pmc2_1", "property": "relaxed structure and ground state", "method": {"name": "r²SCANh", "program": "dft", "in_general": "The crystal is relaxed with density functional theory in a plane-wave PAW code, using r²SCANh, a hybrid of r²SCAN with a tenth of exact exchange, with spin. DFT starts from a learned potential's guess (PET-MAD or PET-OMat) where that lies near the starting structure, and from the starting structure too where the guess goes far. A few collinear magnetic orders are tried wherever a moment survives, and the relaxation keeps the starting symmetry unless such an order lowers it. All this is at 0 K, for perfectly ordered crystals, without zero-point energy, spin–orbit coupling, a Hubbard U or long-range dispersion forces. Here r²SCAN relaxes each crystal first and searches its magnetic orders. r²SCANh then relaxes it again on a coarser k-mesh, and its energy is corrected to the usual mesh by the change that r²SCAN shows between the two. That leaves an error of about 2 meV per atom in an insulator, and up to 20 in a metal. Where both functionals give a crystal no moments and a gap of over 0.15 eV, and r²SCAN shows that the coarser mesh displaces its structure, that is corrected in the same way."}, "structure": {"cell": {"a": 4.242, "b": 14.473, "c": 7.393}, "sites": [["Ba", "2a", 0, 0.1012, 0], ["Ba", "2a", 0, 0.3903, 0.3243], ["Hg", "2b", 0.5, 0.1415, 0.5033], ["Hg", "2b", 0.5, 0.353, 0.8402], ["S", "2a", 0, 0.2211, 0.6121], ["S", "2b", 0.5, 0.0166, 0.276], ["S", "2b", 0.5, 0.2632, 0.1038], ["S", "2b", 0.5, 0.4678, 0.6166]], "relaxed_in": "r²SCANh", "starting_structure": "a measured one from the Crystallography Open Database", "before_relaxation": {"space_group": "Pmc2_1", "cell": {"a": 4.217, "b": 14.409, "c": 7.335}, "sites": [["Ba", "2a", 0, 0.102, 0], ["Ba", "2a", 0, 0.391, 0.3233], ["Hg", "2b", 0.5, 0.1409, 0.5019], ["Hg", "2b", 0.5, 0.351, 0.8359], ["S", "2a", 0, 0.222, 0.6129], ["S", "2b", 0.5, 0.0164, 0.2757], ["S", "2b", 0.5, 0.2628, 0.1047], ["S", "2b", 0.5, 0.4682, 0.6138]]}}, "values": {"volume_Å3_per_atom": 28.37, "density_g_per_cm3": 5.88, "formation_energy_eV_per_atom": -1.424, "band_gap_eV": 2.0, "least_direct_gap_eV": 2.06, "magnetic_order": "none"}, "measured": ["Measured at an unlisted temperature: a = 4.217 Å, b = 14.409 Å and c = 7.335 Å (Wu et al., Inorganic Chemistry, 2015; COD 4342638). The relaxed volume is 1.8% larger. In the measured cell, the relaxed fractional coordinates put every atom within 0.04 Å of its measured place."], "notes_on_the_results": {"notes": ["Relaxed BaHgS₂: space group Pmc2_1, 16 atoms in the primitive cell, 28.37 Å³ per atom, 5.88 g/cm³", "Neighbours: Ba1 has 7 S (4 at 3.19, 2 at 3.25 and 1 at 3.35 Å). Ba2 has 7 S at 3.23 to 3.33 Å. Hg1 has 4 S (1 at 2.47, 2 at 2.54 and 1 at 3.05 Å) [HgS₄, with angles of 84, 98, 113 and 123°; 1 more S at 3.44 Å]. Hg2 has 2 S at 2.34 Å (169° apart) [3 more S at 3.30 to 3.32 Å]. S1 has 2 Hg at 2.54 Å (113° apart) and 2 Ba at 3.24 and 3.35 Å. S2 has 2 Hg at 2.47 and 3.05 Å and 4 Ba at 3.19 Å. S3 and S4 have 1 Hg at 2.34 Å and 4 Ba at 3.23 to 3.33 Å. The shortest Hg–Hg distance is 3.95 Å.", "Formation energy: −1.424 eV per atom, from bcc Ba (space group Im-3m), bcc Hg (space group Im-3m; r²SCANh puts this form 12 meV per atom lower than α-Hg) and orthorhombic S₈ (space group Fddd).", "Magnetism: no moments.", "r²SCAN had relaxed the crystal to 28.45 Å³ per atom.", "Band gap (r²SCANh): 2.00 eV, indirect, from a point near k = (0.05, 0, 0) to the zone-boundary point k = (0, 0.5, 0). At their nearest, the two edges' k-points lie 0.23 Å⁻¹ apart. The least direct gap is 2.06 eV, at the zone-boundary point k = (0, 0.5, 0). On this structure r²SCAN's gap is 1.49 eV, and its least direct gap is 1.54 eV. Here k is in the reciprocal axes of the conventional cell."]}, "run_times": {"this_calculation": ["r²SCAN single point, 4 runs (16 atoms): from 12 s (18 k-points) to 32 s (96 k-points) on 4 vCPUs (AMD EPYC), summing to 92 s.", "r²SCAN relaxation (16 atoms, 24 k-points, 5 steps): 22 s on 4 vCPUs (AMD EPYC).", "r²SCANh relaxation (16 atoms, 18 k-points, 5 steps): 2.8 min on 16 vCPUs (Intel Xeon).", "r²SCAN single point with band energies (16 atoms, 24 k-points, bands at 44 k-points): 24 s on 16 vCPUs (AMD EPYC).", "r²SCAN single point with band energies, 2 runs (16 atoms, 24 k-points): 17 s (bands at 7 k-points) and 18 s (bands at 8 k-points) on 4 vCPUs (AMD EPYC).", "r²SCANh single point with band energies (16 atoms, 32 k-points, bands at 2 k-points): 28 s on 32 vCPUs (AMD EPYC).", "Together these used 77 vCPU-minutes."]}}